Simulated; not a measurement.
{"formula": "CuGaOS", "space_group": "P2_1/c", "property": "point defect", "of": {"defect": "Cu on Ga's site"}, "method": {"name": "r²SCAN supercell at one k-point, searched from several starting structures in PBEsol, corrected for its size, and set against HSE06's band edges", "program": "VASP 6.6.1, with our DFT code for the band edges and the permittivity, and pydefect 0.10.1 for the correction", "known_error": "This sort of defect wasn't checked systematically, but donors' levels deeper than 0.1 eV were 0.4 eV from measured ones on average, and anion vacancies' 0.6 eV, and localised holes were up to 0.8 eV too deep; formation energies were 0.5 eV off for Schottky and Frenkel pairs, nearly all in halides, and a like calculation of neutral oxygen vacancies was 0.8 eV off."}, "notes": ["Charges from 0 to −4 were calculated, in a supercell of 64 atoms whose images lie 10.5 Å apart. There, at one mean-value k-point, away from Γ, VASP relaxed 17 defect structures with PBEsol, and then, with r²SCAN, the best at each charge that the defect held. A relaxation stops, often at its first step in the second functional, once it is predicted to gain under 4 meV more in the first or 8 meV in the second, and that gain is counted. One that runs out of steps may have up to 50 meV left. The size correction (after Kumagai and Oba) uses a static permittivity of 8.4 to 11.0 by axis, from our DFT code's perturbation theory with r²SCAN. That functional gives this crystal a direct gap of only 0.44 eV, so the permittivity is a rough one, from a coarse k-mesh that avoids the points of high symmetry.", "Each charge's spin was chosen at a k-point that splits degenerate levels, and in PBEsol unless another came close there, so a higher one may be the true one. Only the nearest neighbours are listed, so longer bonds may be left out.", "The remaining notes are on the crystal's structure and ground state.", "r²SCAN puts Cu's and Ag's filled d levels too high, so such a compound's gap is typically 0.6 to 1.1 eV too narrow, and can close."], "caution": "Some of these results are doubtful; see the notes after them.", "structure": {"cell": {"a": 8.685, "b": 5.255, "c": 5.884, "beta": 86.36}, "sites": [["Cu", "4e", 0.0231, 0.2452, 0.4938], ["Ga", "4e", 0.3911, 0.0846, 0.6725], ["O", "4e", 0.468, 0.1907, 0.3785], ["S", "4e", 0.1461, 0.5139, 0.2384]], "relaxed_in": "r²SCAN", "starting_structure": "a calculated one from the Open Quantum Materials Database"}, "values": {"host_band_gap_eV": 1.34, "stable_charges": [0, -1], "further_charges_may_be_stable": true, "transition_levels": [{"charges": "0/-1", "above_valence_band_eV": null, "below_conduction_band_eV": null}], "formation_energy_with_fermi_level_at_valence_band_top_eV": {"0": null, "-1": 1.55, "-2": 2.92}, "formation_energy_with_fermi_level_in_mid_gap_eV": null, "growth_for_these_energies": {"favours_the_defect": "most", "chemical_potentials_from_elements_at_0_K_eV": {"Cu": 0.0, "Ga": -1.51}, "in_equilibrium_with": ["the phases into which the crystal would decompose, in its place", "elemental Cu", "solid Cu₃S₂ (structure by analogy)", "solid CuGaS₂ from the Materials Project"]}, "unpaired_electrons": {"0": 2, "-1": 1}}, "ground_state": {"method": "r²SCAN", "program": "our DFT code", "energy_above_hull_meV_per_atom": 90, "magnetic_order": "none"}, "notes_on_the_results": {"notes": ["Aligned by the mean electrostatic potential, HSE06's valence-band top lies 0.66 eV below r²SCAN's, and its conduction-band bottom 0.23 eV above r²SCAN's, whose gap is 0.45 eV with the supercell's settings. Unless it is said below, a deep level stays put while those edges move, so its depth changes by that edge's shift.", "At a charge of 0 the hole has a wide orbital made of the band's own states, so that hole's energy is counted from the valence-band top, and moves with it from r²SCAN to HSE06. It isn't clear whether one of its orbitals shifts with a band edge from r²SCAN to HSE06, which leaves its donor level unsettled.", "At a charge of −2, it has 3 O at 1.98 to 2.19 Å and 1 S at 2.10 Å, where Ga had 3 O at 1.85 to 1.91 Å and 1 S at 2.20 Å. At a charge of 0, with two unpaired electrons, it has 3 O at 1.94 to 2.11 Å and 1 S at 2.12 Å, where Ga had 3 O at 1.85 to 1.91 Å and 1 S at 2.20 Å. At a charge of −1 the defect has the localised hole. 71% of its orbital is on one Cu. The Cu's 3 bonds to O, of 1.98 to 2.19 Å, shorten by between 0.01 and 0.19 Å, and its bond to S, of 2.10 Å, lengthens by 0.08 Å. The Cu moves 0.22 Å relative to those neighbours.", "These energies put the crystal 90 meV per atom above its competing phases of other formulas, so it is taken as level with them, which narrows the chemical potentials' range or fixes them.", "Where Cu has a partly filled d or f shell, its levels are less sure, since r²SCAN misplaces such a shell. No run was made at a positive charge, since the search stops where PBEsol shows no level of the defect's own for more holes, so such a state isn't ruled out.", "At a charge of 0 the second hole comes out 1.19 eV less deep than the first, but from plain r²SCAN, which tends to spread such carriers. So that charge may well lie lower, and its energy and levels aren't settled. That charge may be the lowest in mid-gap, so the energy there isn't settled.", "These numbers aren't settled, and are only for information. With the Fermi level at the valence-band top, the formation energy came out at 1.36 eV at a charge of 0. Counted from the valence-band top, the runs put the level (0/−1) at 0.19 eV. In mid-gap the formation energy came out at 0.88 eV.", "O₂ is taken as no richer than at 1000 K and 1 bar, and all else is at 0 K. No growth is in equilibrium with so unstable a crystal. Its own atoms' chemical potentials are on average 0.09 eV higher than those that are used, and one element's may be many times that, which would shift the formation energies, but not the levels."]}, "run_times": {"this_property": ["Our DFT code, r²SCAN single point (16 atoms, 36 k-points): 6 s on 4 vCPUs (AMD EPYC 9R45).", "Our DFT code, HSE06 single point (16 atoms, 75 k-points): 1.7 min on 16 vCPUs (Intel Xeon).", "Our DFT code, r²SCAN single point with band energies (16 atoms, 80 k-points, bands at 4 k-points): 20 s on 4 vCPUs (Intel Xeon).", "Our DFT code, r²SCAN DFPT permittivity and Born charges with their ground state (16 atoms, 32 k-points): 90 s on 16 vCPUs (AMD EPYC).", "Our DFT code, r²SCAN DFPT Γ-point phonons with their ground state (16 atoms, 32 k-points): 19 min on 16 vCPUs (Intel Xeon).", "pydefect, finite-size charge corrections, 22 runs: 2 to 6 s each on 4 vCPUs, summing to 73 s.", "Its runs, timed or not, include those on the perfect crystal, and any on an element, but not those behind its hull of competing phases."]}}